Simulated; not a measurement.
{"formula": "Hg3AsO4", "space_group": "P2_1/c", "property": "Bader charges", "method": {"name": "r²SCAN, with Bader's analysis of the density", "program": "our DFT code", "known_error": "In our tests on over 100 crystals, our DFT code's and VASP's mean charges of an element differed by 0.01 e in the median, and by about 0.3 e at most, in perchlorates, where our DFT code's match a calculation with all the electrons."}, "notes": ["A Bader charge is not an oxidation state: in a salt it's usually smaller, and in an alloy it also counts how the atoms share the space.", "Our own script averages the atoms' charges, and gives any maximum of the density on a bond between two like atoms of a non-metal or metalloid to those atoms.", "The values leave out spin–orbit coupling."], "values": {"mean_charges_e": {"Hg": 0.63, "As": 2.79, "O": -1.17}, "mean_basin_volumes_Å3": {"Hg": 24.2, "As": 7.9, "O": 14.8}}, "structure": {"cell": {"a": 8.967, "b": 5.121, "c": 14.435, "beta": 122.71}, "sites": [["Hg", "4e", 0.036, 0.1511, 0.0801], ["Hg", "4e", 0.2777, 0.1569, 0.4634], ["Hg", "4e", 0.4492, 0.6624, 0.1241], ["As", "4e", 0.2301, 0.632, 0.2737], ["O", "4e", 0.0478, 0.5241, 0.155], ["O", "4e", 0.2231, 0.5374, 0.384], ["O", "4e", 0.236, 0.5395, 0.7704], ["O", "4e", 0.4141, 0.5105, 0.2809]], "relaxed_in": "r²SCAN", "starting_structure": "a measured one from the Crystallography Open Database"}, "ground_state": {"method": "r²SCAN", "program": "our DFT code", "energy_above_hull_meV_per_atom": 0, "magnetic_order": "none"}, "notes_on_the_results": {"notes": ["The remaining notes are on the crystal's structure and ground state.", "At its size, the gap in r²SCAN is typically 20 to 40% too narrow, by our tests, and can be under half the real one."]}, "run_times": {"this_property": ["Our DFT code, r²SCAN single point with Bader charges (32 atoms, 72 k-points): 24 s on 16 vCPUs (AMD EPYC)."]}}